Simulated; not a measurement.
{"formula": "MgCu4Bi", "space_group": "F-43m", "property": "optical response and colour of a metal", "method": {"name": "r²SCAN", "program": "dft", "known_error": "In our tests on 21 metals, its reflectance near 633 nm missed the measured one by 4 percentage points in the median, but by 19 to 28 in copper, TiN and AuAl₂, and in an earlier test by 38 in VN."}, "notes": ["The spectrum is that of independent particles, without local fields or spin–orbit coupling. The free electrons' damping isn't calculated, but taken as 0.1 eV. The transitions between bands are smeared by 0.1 eV, and their lifetimes, which would smooth peaks and dips, are left out.", "A reflectance is a flat surface's at normal incidence, and the colour is that of its mirror reflection in daylight. They and ε are means over polarisations. The film is free-standing and has that mean ε, and the sunlight is AM1.5G. The sphere is far smaller than the wavelength, and a value for a range is a mean over photon energy.", "r²SCAN puts the filled d bands of Cu too high, so any transitions from them begin too low, in a true metal by some tenths of an eV.", "The lowest plasmon is taken as the first energy at which ε₁ rises through zero with an ε₂ under 2, or under 5 if that zero is sharp. The strongest peak of energy loss can lie far higher. Over 8 eV ε₁ often grazes zero, so the plasmon can be many eV wide, and another zero could have counted. Its energy hasn't been tested against measurement."], "values": {"unscreened_plasma_energy_of_free_electrons_eV": 5.34, "lowest_plasmon_eV": 14.56, "interband_onset_eV": null, "reflectance_percent": {"450 nm": 58, "550 nm": 63, "633 nm": 64, "650 nm": 64}, "permittivity_at_633_nm": {"ε1": -8.5, "ε2": 23}, "interband_ε2": {"0.5 eV": 7.6, "0.75 eV": 48, "1 eV": 56, "1.25 eV": 48, "1.5 eV": 39, "2 eV": 22, "3 eV": 16, "5 eV": 6.5}, "plasmonic_quality_−ε1/ε2_at_633_nm": 0.37, "colour_CIELAB": {"L*": 83, "a*": -1, "b*": 3, "C*": 3}, "sunlight_absorbed_by_an_opaque_piece_percent": 34, "daylight_through_a_10_nm_film_percent": 19, "absorption_of_a_small_sphere_in_water_um2_per_um3": {"400 to 700 nm": 14, "700 to 1350 nm": 3.4}, "mean_interband_ε2_from_800_to_2500_nm": 44}, "structure": {"cell": {"a": 7.158}, "sites": [["Mg", "4a", 0, 0, 0], ["Cu", "16e", 0.6261, 0.6261, 0.6261], ["Bi", "4c", 0.25, 0.25, 0.25]], "relaxed_in": "r²SCAN", "starting_structure": "a calculated one from the Alexandria database"}, "ground_state": {"method": "r²SCAN", "program": "dft", "energy_above_hull_meV_per_atom": 102, "magnetic_order": "none"}, "notes_on_the_results": {"notes": ["The mean ε₁ first rises through zero at 0.63 eV, but with an ε₂ of 23 that is too damped to count as a plasmon. The lowest zero that is sharp, or has little loss, is the plasmon at 14.56 eV.", "Up to 8 eV, the mean ε₂ of the transitions between bands has a local peak of 80 at 0.9 eV. It is already over 1 at 0.3 eV, the lowest energy that is looked at, so no onset is given. A clear window, in which it stays under 1 just above the plasmon, is looked for only where the plasmon lies under 5 eV.", "The absorption of a small sphere of it in water has no strong, clear peak between 0.5 and 5 eV, but rises to 81 μm² per μm³ by 5 eV. The sphere's plasmon needs ε₁ near −3.5 and a small ε₂."]}, "run_times": {"this_property": ["r²SCAN single point with independent-particle optics (6 atoms, 9×9×9 k-mesh, 80 bands, k·p interpolation between the k-points): 57 s on 4 vCPUs (Intel Xeon)."]}}